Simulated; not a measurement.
{"formula": "Ce4Pd10In21", "space_group": "C2/m", "property": "magnetic ground state among collinear orders", "method": {"name": "r²SCAN", "program": "dft", "known_error": "On compounds of Ce, Yb and the actinides in our tests, it told rightly whether a magnet has a net moment or is an antiferromagnet in 29 of 41, and gave moments to 30 of 43 that have no magnetic order. Its competing phases and elements may have used any of our builds. Put on one zero, their energies agreed within 0.13 meV per atom in nine of ten, but about one magnetic run in fifty ended in another state."}, "notes": ["The moments are spins alone, and a site's is that within a sphere whose radius is about 0.4 of its atom's shortest bond.", "A label such as Ce1 counts that element's sites, in the structure's order.", "The polarisation is averaged over about 0.1 eV.", "r²SCAN leaves the 4f electron of trivalent Ce at the Fermi level, which can make an insulator a metal. A partly filled 4f shell has several states in r²SCAN, and a calculation can end in one that is up to 0.1 eV per atom above the lowest.", "r²SCAN can give a metal moments that are too large, or that the real one lacks, and can choose the wrong order.", "The moment on Ce is the spin alone, without the orbital moment, which opposes the spin and is usually larger."], "caution": "Some of these results are doubtful; see the notes after them.", "values": {"magnetic_order": "ferrimagnetic", "kind_of_order_is_decided_in_this_method": false, "net_moment_μB_per_formula_unit": 2.14, "magnetisation_T": 0.033, "site_moments_μB": {"Ce1": 1.01, "Ce2": [1.01, -1.01]}, "spin_polarisation_at_fermi_level_percent": 5, "list_of_orders": [{"order": "spins opposed in none of the Ce1–Ce1 pairs at 4.54 Å, none of the Ce2–Ce2 pairs at 5.93 Å and all of the Ce1–Ce2 pairs at 5.93 Å", "energy_meV_per_magnetic_atom": -10.0}, {"order": "spins opposed in none of the Ce1–Ce1 pairs at 4.54 Å, none of the Ce2–Ce2 pairs at 5.93 Å and half of the Ce1–Ce2 pairs at 5.93 Å", "energy_meV_per_magnetic_atom": -9.7}, {"order": "spins opposed in none of the Ce1–Ce1 pairs at 4.54 Å, all of the Ce2–Ce2 pairs at 5.93 Å and none of the Ce1–Ce2 pairs at 5.93 Å", "energy_meV_per_magnetic_atom": -9.1}, {"order": "the ground state's order (spins opposed in none of the Ce1–Ce1 pairs at 4.54 Å, all of the Ce2–Ce2 pairs at 5.93 Å and half of the Ce1–Ce2 pairs at 5.93 Å)", "energy_meV_per_magnetic_atom": -5.2}, {"order": "spins opposed in all of the Ce1–Ce1 pairs at 4.54 Å, half of the Ce2–Ce2 pairs at 5.93 Å and half of the Ce1–Ce2 pairs at 5.93 Å", "energy_meV_per_magnetic_atom": -1.9}, {"order": "parallel spins", "energy_meV_per_magnetic_atom": 0}]}, "structure": {"cell": {"a": 23.32, "b": 4.542, "c": 17.302, "beta": 124.64}, "sites": [["Ce", "4i", 0.2712, 0, 0.6749], ["Ce", "4i", 0.379, 0, 0.1688], ["Pd", "4i", 0.0054, 0, 0.687], ["Pd", "4i", 0.154, 0, 0.3881], ["Pd", "4i", 0.2499, 0, 0.8848], ["Pd", "4i", 0.3649, 0, 0.3953], ["Pd", "4i", 0.4756, 0, 0.8898], ["In", "2a", 0, 0, 0], ["In", "4i", 0.0424, 0, 0.8687], ["In", "4i", 0.1015, 0, 0.4968], ["In", "4i", 0.1153, 0, 0.2044], ["In", "4i", 0.1296, 0, 0.697], ["In", "4i", 0.2018, 0, 0.0013], ["In", "4i", 0.2498, 0, 0.2065], ["In", "4i", 0.2994, 0, 0.4963], ["In", "4i", 0.384, 0, 0.9477], ["In", "4i", 0.436, 0, 0.7039], ["In", "4i", 0.4908, 0, 0.4073]], "relaxed_in": "r²SCAN", "starting_structure": "a measured one from the Crystallography Open Database"}, "ground_state": {"method": "r²SCAN", "program": "dft", "energy_above_hull_meV_per_atom": 0}, "notes_on_the_results": {"notes": ["By their coarse meshes of k-points, the list's energies can be several meV off.", "The magnetic order is undecided, since the lowest states are too close to rank with confidence. One of them has opposed spins and no net moment, and the values are for another. Spins are parallel out to 4.54 Å, and opposed in half of the Ce1–Ce2 pairs at 5.96 Å and in all of the Ce2–Ce2 pairs at 5.96 Å.", "This is the lowest state found from 22 collinear starts. The list's distances and energies, per Ce, are from rougher runs with fewer k-points, on the structure relaxed from parallel spins. With the two compared states relaxed and with the full k-points, this state lies 1.9 meV per Ce below parallel spins. The order that is lowest in the list ends 1.4 meV per Ce above this one. The list leaves out further states, from −8.5 up.", "In its magnetic order, a distortion shifts atoms by up to 0.02 Å, which is averaged out in the structure that is given."]}}